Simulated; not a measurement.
{"formula": "Cs2AgSb", "space_group": "Cmcm", "property": "refractive index and optical absorption", "method": {"name": "r²SCAN+rVV10 by independent particles, moved to HSE06's gap, without excitons, local fields, phonons or spin–orbit coupling", "program": "dft", "known_error": "In our tests on 54 crystals with direct gaps over 1.2 eV, it missed the refractive index measured below the gap by 3% on average, while Abbe numbers were about a quarter too high, and absorption near the edge was often only half the measured."}, "notes": ["If p, d or f levels of Sb form a band edge, spin–orbit coupling mixes them, which can brighten a weak or forbidden transition, though not one that parity forbids, and can shrink the spread between polarisations.", "The onsets share the error of HSE06's gap. In our tests on 80 compounds of Cu or Ag, HSE06 missed the measured gap by 0.35 eV on average, and was usually too narrow.", "The remaining notes are on the crystal's structure and ground state.", "The gap in r²SCAN+rVV10 is typically 20 to 30% too narrow, by our tests."], "caution": "Some of these results are doubtful; see the notes after them.", "structure": {"cell": {"a": 11.53, "b": 8.424, "c": 6.721}, "sites": [["Cs", "8g", 0.169, 0.3454, 0.25], ["Ag", "4a", 0, 0, 0], ["Sb", "4c", 0, 0.7511, 0.25]], "relaxed_in": "r²SCAN+rVV10", "starting_structure": "a calculated one from the Open Quantum Materials Database"}, "values": {"refractive_index_at_long_wavelengths": 2.59, "electronic_permittivity": 6.73, "refractive_index_at_589_nm": 3.34, "refractive_index_at_589_nm_by_polarisation": {"along a": 2.73, "along b": 3.75, "along c": 3.47}, "birefringence_at_long_wavelengths": 0.371, "birefringence_at_589_nm": 1.027, "abbe_number": null, "onset_of_direct_absorption_at_1_per_μm_eV": 1.96, "onset_above_band_gap_eV": 0.22, "onset_of_direct_absorption_at_10_per_μm_eV": 2.24, "direct_absorption_at_589_nm_per_μm": 3.1, "efficiency_of_an_ideal_solar_cell_0.5_μm_thick_by_direct_absorption_percent": 22.7}, "ground_state": {"method": "r²SCAN+rVV10", "program": "dft", "energy_above_hull_meV_per_atom": 0, "magnetic_order": "none"}, "notes_on_the_results": {"notes": ["Every transition is moved up by 0.34 eV, which makes the least direct gap 1.76 eV, as in HSE06. That is also its band gap, to within 0.02 eV.", "The transition across r²SCAN+rVV10's least direct gap, at Γ, is weak: its Kane energy 2|p|²/m is 0.43 eV, as a mean over polarisations (1.3 along a, 0.00 along b and 0.00 along c). The first transition at that point whose mean Kane energy is 1 eV or more lies 0.75 eV higher.", "Some polarisation reaches 1 per μm at 1.78 eV, and at 2.20 eV all of them do, a spread of 0.42 eV. By axis, it is first reached at 1.78 eV along a, 1.97 eV along b and 2.20 eV along c.", "Up to 9 eV, the mean ε₂, smoothed by 0.1 eV, has peaks of 12 at 3.1 eV and 7.7 at 4.4 eV.", "Light of 589 nm lies above the direct gap, so the index there is the real part of a complex one, which we haven't tested and which can change fast with the wavelength. The mean index rises by 0.4099 from 656 to 486 nm, for an Abbe number of 5.7, which doesn't count, since the crystal absorbs at or near those wavelengths.", "Sunlight (AM1.5G) offers 21.2 mA/cm² above the band gap of 1.74 eV, of which a film 500 nm thick on a mirror, with no reflection at its front, absorbs 17.2. With only the radiative loss of a perfect absorber with that gap, a film's efficiency would be 22.7%."]}, "run_times": {"this_property": ["HSE06 single point with band energies (8 atoms, 60 k-points, bands at 5 k-points): 18 s on 16 vCPUs (AMD EPYC).", "r²SCAN+rVV10 single point with independent-particle optics (8 atoms, 75 k-points, 107 bands, k·p interpolation between the k-points): 48 s on 4 vCPUs (Intel Xeon).", "r²SCAN+rVV10 single point with independent-particle optics (8 atoms, 75 k-points, 1 k-point for the optics, 15 empty bands): 34 s on 4 vCPUs (Intel Xeon).", "Together these used 10 vCPU-minutes."]}}